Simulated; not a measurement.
{"formula": "LaCuAgIn", "space_group": "F-43m", "property": "plasma frequency and Fermi velocity", "method": {"name": "r²SCAN", "program": "The DFT code and BoltzTraP2 26.3.1", "known_error": "In our tests on 28 metals, its plasma frequencies missed the measured ones by 13% in the median and were mostly too high, most of all in the magnets Fe and FeSn, at 1.7 and 2.6 times the measured."}, "notes": ["BoltzTraP2 interpolated the bands from 511 irreducible k-points. The sums over the Fermi surface are at 300 K, without spin–orbit coupling. The plasma frequency is Drude's, unscreened. All electrons are taken to have one mean free path λ, which isn't calculated. Correlations that make electrons heavier are left out."], "structure": {"cell": {"a": 7.042}, "sites": [["La", "4a", 0, 0, 0], ["Cu", "4c", 0.25, 0.25, 0.25], ["Ag", "4d", 0.75, 0.75, 0.75], ["In", "4b", 0.5, 0.5, 0.5]], "relaxed_in": "r²SCAN", "starting_structure": "a calculated one from the Open Quantum Materials Database"}, "values": {"plasma_frequency_eV": 4.23, "rms_fermi_velocity_1e5_m_per_s": 6.47, "resistivity_times_mean_free_path_1e-16_ohm_m2": 18.5}, "ground_state": {"method": "r²SCAN", "program": "dft", "energy_above_hull_meV_per_atom": 85, "magnetic_order": "none"}, "notes_on_the_results": {"notes": ["On their own k-mesh, these sums have 0.36 states per eV and atom at the Fermi level."]}, "run_times": {"this_property": ["r²SCAN single point with band energies, 7 runs (4 atoms, 8×8×8 k-mesh): from 8 s (bands at 45 k-points) to 22 s (bands at 320 k-points) on 4 vCPUs (AMD EPYC), summing to 1.9 min.", "BoltzTraP2, band interpolation and Boltzmann transport, 4 runs (4 atoms, 4 bands): from 9 s (220 irreducible k-points) to 18 s (511 irreducible k-points) on 4 vCPUs (AMD EPYC), summing to 55 s.", "Together these used 11 vCPU-minutes."]}}